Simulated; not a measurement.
{"formula": "Rb2MnF6", "space_group": "Fm-3m", "property": "refractive index and optical absorption", "method": {"name": "r²SCAN+U by independent particles, moved to HSE06's gap, without excitons, local fields, phonons or spin–orbit coupling", "program": "dft", "known_error": "We have no test on magnets, and in our tests on 54 other crystals with direct gaps over 1.2 eV, it missed the refractive index measured below the gap by 3% on average."}, "notes": ["In a magnet one shift for all transitions is crude, and those within an ion's own shell, which colour many such crystals, are missing.", "The onsets share the error of HSE06's gap. In our tests on 44 magnetic insulators of 3d metals, HSE06 missed the measured gap, mostly an edge of absorption, by 0.7 eV on average, and was usually too wide.", "The remaining notes are on the crystal's structure and ground state.", "In our tests on five chlorides and bromides, the gap in r²SCAN with a U was up to 1.5 eV too narrow. We have tested no fluoride, whose gap may be several eV too narrow.", "r²SCAN+U can choose the wrong magnetic order, or give one to a crystal that really has none."], "caution": "The crystal's structure or ground state is in some doubt; see the notes after the results.", "values": {"refractive_index_at_long_wavelengths": 1.52, "electronic_permittivity": 2.3, "refractive_index_at_589_nm": 1.53, "abbe_number": 47, "onset_of_direct_absorption_at_1_per_μm_eV": 5.97, "onset_above_band_gap_eV": 0.23, "onset_of_direct_absorption_at_10_per_μm_eV": 6.62, "direct_absorption_at_589_nm_per_μm": 0, "efficiency_of_an_ideal_solar_cell_0.5_μm_thick_by_direct_absorption_percent": 0.0}, "measured": ["Measured on Rb2MnF6 (hexagonal, K2MnF6 type, P63mc): refractive index 1.5 (approximate, mean of weakly birefringent crystal)."], "structure": {"cell": {"a": 8.472}, "sites": [["Rb", "8c", 0.25, 0.25, 0.25], ["Mn", "4a", 0, 0, 0], ["F", "24e", 0.214, 0, 0]], "relaxed_in": "r²SCAN+U (U = 1.7 eV on Mn)", "starting_structure": "a measured one from the Crystallography Open Database"}, "ground_state": {"method": "r²SCAN+U", "program": "dft", "energy_above_hull_meV_per_atom": 0, "magnetic_order": "ferromagnetic", "kind_of_order_is_decided_in_this_method": false}, "notes_on_the_results": {"notes": ["Every transition is moved up by 1.63 eV, which makes the least direct gap 5.74 eV, as in HSE06. That is also its band gap.", "The transition across r²SCAN+U's least direct gap, at X, is forbidden or nearly so: its Kane energy 2|p|²/m is under 0.01 eV. The first transition at that point whose mean Kane energy is 1 eV or more lies 1.15 eV higher.", "Up to 13 eV, the mean ε₂, smoothed, has peaks of 3.4 at 6.8 eV, 3.2 at 7.4 eV, 4.8 at 8.3 eV and 3.0 at 9.8 eV.", "The remaining notes are on the crystal's structure and ground state.", "The magnetic order is undecided, since the lowest states are too close to rank with confidence.", "The gap depends on the order: in r²SCAN+U and on the same k-points, another state, with opposed spins and no net moment, has a gap that is 0.06 eV wider."]}, "run_times": {"this_property": ["HSE06 single point (9 atoms, 4×4×4 k-mesh, spin-polarised): 17 s on 16 vCPUs (AMD EPYC).", "r²SCAN+U single point with independent-particle optics, 2 runs (9 atoms, 432 k-points, spin-polarised): 22 s (1 k-point for the optics, 23 empty bands) and 2.1 min (37 empty bands) on 4 vCPUs (AMD EPYC).", "Together these used 14 vCPU-minutes."]}}